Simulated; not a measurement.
{"formula": "Ba2TeSe5", "space_group": "Cm", "property": "second-order optical susceptibility", "method": {"name": "r²SCAN perturbation theory to third order, for the electrons at low frequency with the ions held, on the structure from r²SCAN+rVV10", "program": "The DFT code, with our own scripts for the figures over directions", "known_error": "The error of these figures isn't known, since our tests against measurement counted no such run."}, "notes": ["The response has local fields but no excitons, and keeps r²SCAN's own gap, which is about 0.7 eV on its k-mesh, though a mesh can miss the band edges.", "The values leave out spin–orbit coupling.", "The remaining notes are on the crystal's structure and ground state.", "Without spin–orbit coupling, a narrow gap in r²SCAN+rVV10 of a compound of Sb, Te, Hg or Tl can be too wide as well as too narrow."], "caution": "Some of these results are doubtful; see the notes after them.", "values": {"powder_d_pm_per_V": null, "largest_d_with_pump_and_harmonic_polarised_alike_pm_per_V": null}, "structure": {"cell": {"a": 11.495, "b": 7.514, "c": 7.654, "beta": 131.79}, "sites": [["Ba", "2a", 0, 0, 0], ["Ba", "2a", 0.5001, 0, 0.4848], ["Te", "2a", 0.1786, 0, 0.7179], ["Se", "2a", 0.6748, 0, 0.2388], ["Se", "4b", 0.2477, 0.257, 0.9993], ["Se", "4b", 0.2557, 0.2514, 0.5007]], "relaxed_in": "r²SCAN+rVV10", "starting_structure": "a calculated one from the Alexandria database"}, "ground_state": {"method": "r²SCAN+rVV10", "program": "dft", "energy_above_hull_meV_per_atom": 30, "magnetic_order": "none"}, "notes_on_the_results": {"notes": ["This run failed a check, so its figures are only in these notes, as calculated, and aren't given as values. In r²SCAN+rVV10 the least direct gap is only 0.69 eV, under our limit of 0.7 eV, below which a response of third order depends strongly on the gap, and may not be converged.", "d = χ⁽²⁾/2 in pm/V, with x along a, y along b and z normal to both: d₃₂ = +438, d₁₂ = −422, d₃₁ = −105, d₁₁ = +97.0, d₁₃ = +82.7, d₃₃ = −75.8, and symmetry gives the rest.", "Kurtz and Perry's root mean square over orientations, as for a powder, is 385 pm/V. With the pump and its harmonic polarised alike, d reaches 657 pm/V, at θ = 67° from z and φ = 114° from x.", "The electrons' refractive index at low frequency is 2.193 for light polarised at θ = 46° from z and φ = 0° from x; 4.033 at θ = 44° from z and φ = 180° from x; 4.222 along b (x lies along a, and z is normal to a and b). Miller's ratio, the powder's d over the cube of the mean susceptibility of 12.0, is 0.224 pm/V. The run bounds its own numerical error at 2.90 pm/V in an entry of d."]}, "run_times": {"this_property": ["r²SCAN DFPT Raman tensors and χ⁽²⁾ with their ground state (8 atoms, 48 k-points, 392-point k-mesh for the density and further k-points of its own for the field's response): 61 min on 16 vCPUs (Intel Xeon)."]}}